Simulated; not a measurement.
{"subject": "InGaZnO₄ with Mg on 6.25% of the Zn sites (7.7×10²⁰ cm⁻³)", "series": ["Dopants on 6.25% of the Zn sites of InGaZnO₄ (7.7×10²⁰ cm⁻³)", "Mg on Zn in InGaZnO₄"], "host": {"name": "InGaZnO₄", "space_group": "R3m", "conventional_vectors_ang": {"a": [-1.655, 2.867, 0.0], "b": [3.311, 0.0, 0.0], "c": [0.0, 0.0, -25.765]}, "about": "Its lattice was relaxed beforehand in our DFT code, with r²SCAN. It's a crystal with its Ga and Zn in separate layers. Real IGZO has those mixed, and in transistors is mostly amorphous.", "conduction_edge_at": "Γ", "valence_edge_at": "0.33 of the way from Γ to Z"}, "cell": {"about": "One neutral dopant in a periodic cell with the undoped lattice, so the dopants form an ordered array, all of them substitutional, with no pairs, clusters or compensating defects. It doesn't show whether so much can be dissolved, or how much of it would be active in a real sample. In particular, one neutral dopant can't form a negative DX centre by taking another's electron.", "formula": "Zn15In16Ga16O64Mg", "nearest_dopants_apart_ang": 11.5, "vectors_ang": [[-6.621, 3.823, 8.588], [6.621, 3.823, 8.588], [0.0, 7.646, -8.588]]}, "structure": {"method": "r²SCAN in VASP 6.6.1 (our patched build), on a k-mesh of 3×3×3, through Γ, with our own optimiser. PBEsol first relaxed 6 starts with no symmetry in a cell of 63 atoms: the dopant on its site, with its neighbours moved out or in, with a bond broken in either of two ways, and shaken. r²SCAN then relaxed the lowest few there, each with the symmetry that it nearly had, and the best once more with no symmetry and a bond stretched. The lowest, and up to three others that might be lower at this concentration, were then relaxed in this cell. A form with less symmetry is taken only if it's lower by about 0.03 eV. In r²SCAN, a dopant whose valence differs from the replaced atom's began with a moment, and unless one is given lost it, or was lower without it. A hybrid's own relaxation, which wasn't run, might trap a carrier that this leaves free.", "site": "Zn site, beside 4 O", "point_group": "3m", "keeps_the_site's_symmetry": true, "dopant's_move_ang": 0.08, "bonds_ang": ["O 1.986", "O 1.986", "O 1.986", "O 1.995"], "the_replaced_atom's_bonds_ang": ["O 1.969", "O 1.993", "O 1.993", "O 1.993"], "atoms_near_the_dopant_ang": ["Mg 0.000 0.000 0.000", "O 1.668 -0.963 0.481", "O -1.668 -0.963 0.481", "O 0.000 1.926 0.481", "O 0.000 0.000 -1.995", "O 0.000 0.000 2.349", "Ga 1.664 -0.961 2.452", "Ga -1.664 -0.961 2.452", "Ga 0.000 1.921 2.452", "Zn 1.656 2.876 -0.075", "Zn -1.663 -2.872 -0.075", "Zn -1.656 2.876 -0.075", "Zn -3.319 -0.004 -0.075", "Zn 1.663 -2.872 -0.075", "Zn 3.319 -0.004 -0.075", "In 1.647 -0.951 -3.082", "In -1.647 -0.951 -3.082", "In 0.000 1.902 -3.082", "O 0.000 -3.821 0.490", "O 3.309 1.910 0.490", "O -3.309 1.910 0.490", "O 1.659 2.871 -2.044", "O -1.657 -2.872 -2.044", "O -1.659 2.871 -2.044", "O -3.316 0.001 -2.044", "O 1.657 -2.872 -2.044", "O 3.316 0.001 -2.044", "O -1.657 -2.872 2.449", "O 1.659 2.870 2.449", "O -3.315 0.001 2.449", "O -1.659 2.870 2.449", "O 1.656 -2.872 2.449", "O 3.315 0.001 2.449"]}, "lattice_strain": {"method": "r²SCAN in VASP 6.6.1 (our patched build): the doped cell's stress, less the undoped cell's and corrected for the plane waves' cutoff and the forces left on its atoms, over the host's stiffness. This is the strain that would free the cell, to first order, averaged over the dopant's orientations. It includes the free carriers' own effect. The bands below are at the undoped lattice, and the gap's further change is the undoped host's under this strain, in r²SCAN.", "known_error": "Against measured lattices, for 17 dopants in Si, Ge, diamond, GaAs, GaSb and two oxides, the median error in the strain over the dopants' density was 0.25 Å³, or 9%, with every sign right, which passed our check. In those oxides, Nb's in SrTiO₃ was 1% too large, and Sn's in In₂O₃ 37% too small. It has no layered host.", "mean_linear_strain_percent": -0.013, "by_axis_percent": {"across c": 0.041, "along c": -0.122}, "linear_strain_over_the_dopants'_density_ang3": -0.17, "gap's_further_change_eV": 0.004}, "bands": {"method": "Each method is a self-consistent run in VASP 6.6.1 (our patched build) on the structure above, with a Gaussian smearing of 0.08 eV and no spin–orbit coupling. Our own script unfolds its orbitals by projecting them on the host's Bloch states. A doped cell's band edge is where most of the weight of the host's edge state has gone, so the dopant's own states may lie in the gap beyond it. Where the dopant splits degenerate states, an edge or valley is the mean of those that fold onto one k-point of the cell. Changes are from the same cell with no dopant, and an edge's own shift is against the mean potential at the cores of the host's atoms beyond the dopant's neighbours. A share on an atom is that of the weight within all the atoms' spheres. Carriers count as free where over half of their orbital (or 35%, if that gives a whole number of them) lies on the host's few states nearest the edge, or nearly all on its nearest dozen, and the edge itself holds some. Two filled orbitals that share one such state evenly count as one. The plane waves reach 430 eV, with the PAW files Ga_d_GW, In_d_GW, Mg_GW, O_GW and Zn_GW. The array folds host states near the conduction edge onto each other, and the dopant's self-consistent potential mixes them. The scattering potential is the root-mean-square matrix element between those that first become nearly level, about 1.09 eV from the edge and 0.60 Å⁻¹ apart, times the cell's volume. Where a second band is nearly level at the same wavevector, the mean includes the element with it too, which may be zero by symmetry. In the Born approximation the rate of scattering between them goes as its square. It isn't a mobility, and says nothing of scattering between other states. It's left out where the dopant mixes them strongly with further levels.", "known_error": "For 11 isovalent dopants in tetrahedral hosts and In₂O₃, HSE06's change of gap, with the lattice free, always had the measured sign, and a median error of 0.02 eV, or 18% (15 to 34% in the meta-GGAs). It missed our check on the differences between one host's dopants. In our tests on F in ZnO and Al in Si, a cutoff of 620 eV with finer grids moved the meta-GGAs' change of gap, Fermi level and mass by at most 1%. For Al in 54 atoms of Si, a finer k-mesh moved HSE06's by 3%, 1% and under 1%. The array's shape matters. For 147 dopants in two shapes of cell, scaled to one concentration, r²SCAN's change of gap differed by a median of 0.012 eV (28% of it), and for one in ten by over 0.04 eV, or more than its own size. ", "r²SCAN, a meta-GGA": {"k_mesh": "3×3×3, through Γ", "spin": "It was run without spin.", "outcome": "It gives no free carriers.", "undoped_gap_eV": 1.746, "gap_change_eV": 0.057, "conduction_edge": {"shift_eV": 0.021, "weight_kept_percent": 100, "on_the_dopant_percent": 0.2}, "valence_edge": {"shift_eV": -0.035, "weight_kept_percent": 95, "on_the_dopant_percent": 0.1}, "gap_between_the_cell's_filled_and_empty_bands_at_the_k_points_run_eV": 1.802, "conduction_band_at_the_level_that_one_electron_for_each_dopant_would_reach": {"slope_over_the_undoped_band's": 0.99, "with_only_the_seven_nearest_put_down_to_the_array": 0.99, "with_the_array's_own_slowing": 0.99, "weight_kept_percent": 100, "on_the_dopant_percent": 0.1, "on_the_replaced_atom_when_undoped_percent": 0.5}, "scattering_potential_for_electrons_eV_ang3": 18.0}, "TASK, a meta-GGA made for band gaps": {"k_mesh": "3×3×3, through Γ", "spin": "It was run without spin.", "outcome": "It gives no free carriers.", "undoped_gap_eV": 2.672, "gap_change_eV": 0.06, "conduction_edge": {"shift_eV": 0.022, "weight_kept_percent": 100, "on_the_dopant_percent": 0.2}, "valence_edge": {"shift_eV": -0.038, "weight_kept_percent": 95, "on_the_dopant_percent": 0.1}, "gap_between_the_cell's_filled_and_empty_bands_at_the_k_points_run_eV": 2.731, "conduction_band_at_the_level_that_one_electron_for_each_dopant_would_reach": {"slope_over_the_undoped_band's": 0.99, "with_only_the_seven_nearest_put_down_to_the_array": 0.99, "with_the_array's_own_slowing": 0.99, "weight_kept_percent": 100, "on_the_dopant_percent": 0.1, "on_the_replaced_atom_when_undoped_percent": 0.5}, "scattering_potential_for_electrons_eV_ang3": 23.0}, "LAK, a meta-GGA made for gaps and bonding": {"k_mesh": "3×3×3, through Γ", "spin": "It was run without spin.", "outcome": "It gives no free carriers.", "undoped_gap_eV": 1.978, "gap_change_eV": 0.056, "conduction_edge": {"shift_eV": 0.02, "weight_kept_percent": 100, "on_the_dopant_percent": 0.2}, "valence_edge": {"shift_eV": -0.036, "weight_kept_percent": 95, "on_the_dopant_percent": 0.1}, "gap_between_the_cell's_filled_and_empty_bands_at_the_k_points_run_eV": 2.033, "conduction_band_at_the_level_that_one_electron_for_each_dopant_would_reach": {"slope_over_the_undoped_band's": 0.99, "with_only_the_seven_nearest_put_down_to_the_array": 0.99, "with_the_array's_own_slowing": 0.99, "weight_kept_percent": 100, "on_the_dopant_percent": 0.1, "on_the_replaced_atom_when_undoped_percent": 0.5}, "scattering_potential_for_electrons_eV_ang3": 17.0}, "no_result": {"HSE06": "It wasn't run in this cell."}, "agreement": "The methods agree on the number of free carriers. At the undoped lattice the gap widens in r²SCAN, TASK and LAK."}, "run_times": ["PBEsol relaxation of a doped cell in VASP, 6 runs (63 atoms): 242 to 362 s each on 8 vCPUs (AMD EPYC, Intel Xeon).", "r²SCAN relaxation of a doped cell in VASP, 3 runs (63 to 112 atoms): 2,428 to 3,461 s each on 32 vCPUs (AMD EPYC, Intel Xeon).", "r²SCAN bands of the doped cell in VASP (112 atoms): 2,658 s on 32 vCPUs (AMD EPYC).", "r²SCAN bands of the undoped cell in VASP (112 atoms): 1,329 s on 32 vCPUs (Intel Xeon).", "TASK bands of the doped cell in VASP (112 atoms): 3,411 s on 32 vCPUs (AMD EPYC).", "TASK bands of the undoped cell in VASP (112 atoms): 3,031 s on 32 vCPUs (AMD EPYC).", "LAK bands of the doped cell in VASP (112 atoms): 1,663 s on 32 vCPUs (Intel Xeon).", "LAK bands of the undoped cell in VASP (112 atoms): 1,080 s on 32 vCPUs (Intel Xeon).", "r²SCAN stress of the doped cell in VASP (112 atoms): 1,756 s on 32 vCPUs (AMD EPYC).", "r²SCAN stress of the undoped cell in VASP (112 atoms): 1,818 s on 32 vCPUs (AMD EPYC)."]}